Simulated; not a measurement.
{"formula": "FeGeSbO6", "space_group": "P-31c", "property": "relaxed structure and formation energy", "method": {"name": "r²SCAN+U (U = 2.5 eV on Fe)", "program": "dft", "known_error": "On oxides and halides with a U in our tests, it missed measured formation enthalpies by 0.03 eV per atom and volumes by 1% on average. Its competing phases and elements may have used any of our builds. Put on one zero, their energies agreed within 0.13 meV per atom in nine of ten, but about one magnetic run in fifty ended in another state."}, "notes": ["A learned potential took the relaxation's first steps, and DFT finished it. No distortion of lower symmetry was looked for, except any that an order of spins or orbitals brings, so the crystal may be unstable against one.", "The values with spin–orbit coupling rest on a further run, with no atom moved and the spins started along c. All the others leave it out.", "The hull is built from a list of measured and predicted phases of these elements, in the same method. Most of those were relaxed by a learned potential and then loosely by DFT, which in a few left the potential's cell as it was.", "The energies of the metals with a U, and of O₂, F₂ and Cl₂, each have a shift that is fitted to measured formation enthalpies.", "In our tests on oxides, the gap in r²SCAN with a U missed measured ones by 0.5 eV on average, and was about as often too wide as too narrow.", "r²SCAN+U can choose the wrong magnetic order, or give one to a crystal that really has none."], "structure": {"cell": {"a": 4.989, "c": 8.764}, "sites": [["Fe", "2b", 0, 0, 0], ["Ge", "2c", "1/3", "2/3", 0.25], ["Sb", "2d", "2/3", "1/3", 0.25], ["O", "12i", 0.013, 0.3519, 0.1309]], "relaxed_in": "r²SCAN+U (U = 2.5 eV on Fe)", "before_relaxation": {"source": "a calculated one from the Alexandria database", "space_group": "P-31c", "cell": {"a": 5.05, "c": 8.875}, "sites": [["Fe", "2b", 0, 0, 0], ["Ge", "2c", "1/3", "2/3", 0.25], ["Sb", "2d", "2/3", "1/3", 0.25], ["O", "12i", 0.0126, 0.3512, 0.1304]]}}, "values": {"formation_energy_eV_per_atom": -1.696, "energy_above_hull_meV_per_atom": 72, "band_gap_eV": 2.43, "gap_is_direct": true, "least_direct_gap_eV": 2.43, "density_g_per_cm3": 6.09, "volume_Å3_per_atom": 10.5, "magnetic_order": "antiferromagnetic", "kind_of_order_is_decided_in_this_method": true, "net_moment_μB_per_formula_unit": 0.0, "formation_energy_with_spin_orbit_eV_per_atom": -1.692, "band_gap_with_spin_orbit_eV": 2.42, "dimensions_of_bonding": 3, "is_polar": false, "nearest_neighbours_Å": {"Ge–O": 1.9, "Sb–O": 1.98, "Fe–O": 2.07}, "neighbours": {"Fe": "6 O at 2.07 Å [FeO₆ octahedron]", "Ge": "6 O at 1.90 Å [GeO₆ octahedron, angles 86 to 93°]", "Sb": "6 O at 1.98 Å [SbO₆ octahedron, angles 82 to 95°]", "O": "1 Ge at 1.90 Å, 1 Sb at 1.98 Å and 1 Fe at 2.07 Å"}, "shortest_distances_of_other_pairs_Å": {"Ge–Sb": 2.88, "Fe–Ge": 3.62, "Fe–Sb": 3.62}, "lowest_mixture_of_other_formulas": [{"formula": "FeSbO4", "space_group": "I4_1md", "share_of_atoms": 0.667, "formation_energy_eV_per_atom": -1.694, "structure_is_from": "the Materials Project"}, {"formula": "GeO2", "space_group": "P4_2/mnm", "share_of_atoms": 0.333, "formation_energy_eV_per_atom": -1.917, "structure_is_from": "the Materials Project"}], "energy_above_that_mixture_meV_per_atom": 72}, "notes_on_the_results": {"notes": ["Through its 6 O, Fe shares corners with 6 Ge and 6 Sb. Through its 6 O, Ge shares edges with 3 Sb, and corners with 6 Fe. Through its 6 O, Sb shares edges with 3 Ge, and corners with 6 Fe.", "The formation energy is relative to Fe's fitted energy, diamond Ge, rhombohedral Sb and O₂'s fitted energy.", "Another structure of this formula, one built by analogy with a form of CrGeSbO₆, in space group P4_2nm, lies 63 meV per atom below the crystal. That structure has a formation energy of −1.760 eV per atom and 10.5 Å³ per atom, and is listed with 18 atoms in its primitive cell. On its own mesh of k-points, that structure's gap is 2.4 eV in r²SCAN+U (a full calculation may find another magnetic order, and a gap that differs by about 1 eV).", "The relaxed crystal is itself among the listed phases, one from Alexandria.", "Occupations of the d shells' natural orbitals, out of 1 for each spin, with U = 2.5 eV on Fe: Fe, majority 1.00 × 3, 0.99 × 2 and minority 0.23 × 2, 0.10, 0.07 × 2.", "The band gap is direct, at L."]}, "run_times": {"relaxation_and_ground_state": ["The learned potential PET-OMat, first guess at the structure, which DFT may not use (18 atoms): 8 s on 4 vCPUs (Intel Xeon).", "r²SCAN+U single point, 3 runs (18 atoms, spin-polarised): from 4 s (75 k-points) to 29 s (320 k-points) on 16 vCPUs, summing to 40 s.", "r²SCAN+U single point (18 atoms, 320 k-points, spin-polarised): 24 s on 4 vCPUs (AMD EPYC 9R45).", "r²SCAN+U relaxation (18 atoms, 75 k-points, spin-polarised, 6 steps): 23 s on 4 vCPUs (Intel Xeon 6975P-C).", "r²SCAN+U single point, 6 runs (18 atoms, light settings): from 7 s (75 k-points) to 15 s (100 k-points, spin-polarised) on 4 vCPUs (AMD EPYC), summing to 76 s.", "r²SCAN+U single point, 5 runs (spin-polarised, light settings): from 10 s (36 atoms, 50 k-points) to 23 s (72 atoms, 24 k-points) on 16 vCPUs (AMD EPYC), summing to 74 s.", "r²SCAN+U single point with band energies (18 atoms, 320 k-points, bands at 101 k-points, spin-polarised): 72 s on 16 vCPUs (AMD EPYC).", "r²SCAN+U single point with band energies (18 atoms, 320 k-points, bands at 95 k-points, spin-polarised): 4 s on one H100 GPU.", "r²SCAN+U single point with band energies (18 atoms, 48 k-points, bands at 14 k-points, spin-polarised): 13 s on 4 vCPUs (Intel Xeon Platinum 8488C).", "r²SCAN+U+SOC single point with band energies (18 atoms, 48 k-points, bands at 14 k-points): 3.8 min on 4 vCPUs (Intel Xeon 6975P-C).", "Together these used 74 vCPU-minutes and 4 s of an H100."]}}